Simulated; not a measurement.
{"formula": "Rb2CuV2O4(PO4)2", "space_group": "P2_1/c", "property": "electric field gradients and quadrupole couplings", "method": {"name": "r²SCAN+U (U = 3 eV on Cu and 1 eV on V)", "program": "dft", "known_error": "In our tests on 74 crystals, none a known magnet or with a U, 83 quadrupole couplings lay typically 10% from the measured ones, but small ones can be far off, and in four salts with nearly degenerate d orbitals Fe's Mössbauer splittings were mostly 1.6 to 3 times too large."}, "notes": ["The gradients are for atoms at rest. Vzz is the tensor's principal value of largest size. A coupling is the size of eQVzz/h, for the isotope's tabulated quadrupole moment Q (Stone, IAEA, INDC(NDS)-0833, 2021). A site's number counts its element's sites in the structure's order.", "The gradients are those of the magnetic state, whose order, uneven filling of the orbitals or slight distortion can give a site a gradient or an asymmetry that the structure's symmetry forbids. Where it makes a site's atoms differ, the largest is given. An NQR line leaves out the hyperfine field of that order, which would split it.", "The remaining notes are on the crystal's structure and ground state.", "In our tests on ten oxides and oxychlorides of divalent Cu, the gap in r²SCAN with a U missed measured ones by 0.4 eV on average, and was from 1.0 too narrow to 0.4 too wide.", "r²SCAN+U can choose the wrong magnetic order, or give one to a crystal that really has none."], "caution": "Some of these results are doubtful; see the notes after them.", "values": {"sites": {"Rb": {"Vzz_1e21_V_per_m2": -4.1, "asymmetry": 0.81, "isotope": "87Rb", "quadrupole_coupling_size_MHz": 13.2, "highest_NQR_line_MHz": 7.3}, "Cu": {"Vzz_1e21_V_per_m2": -11.2, "asymmetry": 0.21, "Vzz_axis": "at 90° to its shortest bond (to O)", "isotope": "63Cu", "quadrupole_coupling_size_MHz": 59.6, "highest_NQR_line_MHz": 30.0}, "V": {"Vzz_1e21_V_per_m2": 8.76, "asymmetry": 0.56, "isotope": "51V", "quadrupole_coupling_size_MHz": 11.0, "highest_NQR_line_MHz": 2.28}, "P": {"Vzz_1e21_V_per_m2": -1.36, "asymmetry": 0.79}, "O1": {"Vzz_1e21_V_per_m2": -4.15, "asymmetry": 0.79, "isotope": "17O", "quadrupole_coupling_size_MHz": 2.57, "highest_NQR_line_MHz": 0.704}, "O2": {"Vzz_1e21_V_per_m2": 9.22, "asymmetry": 0.35, "isotope": "17O", "quadrupole_coupling_size_MHz": 5.71, "highest_NQR_line_MHz": 1.67}, "O3": {"Vzz_1e21_V_per_m2": -9.51, "asymmetry": 0.92, "isotope": "17O", "quadrupole_coupling_size_MHz": 5.89, "highest_NQR_line_MHz": 1.58}, "O4": {"Vzz_1e21_V_per_m2": -4.35, "asymmetry": 0.85, "isotope": "17O", "quadrupole_coupling_size_MHz": 2.69, "highest_NQR_line_MHz": 0.73}, "O5": {"Vzz_1e21_V_per_m2": 9.08, "asymmetry": 0.17, "isotope": "17O", "quadrupole_coupling_size_MHz": 5.62, "highest_NQR_line_MHz": 1.68}, "O6": {"Vzz_1e21_V_per_m2": 9.92, "asymmetry": 0.15, "isotope": "17O", "quadrupole_coupling_size_MHz": 6.14, "highest_NQR_line_MHz": 1.83}}}, "structure": {"cell": {"a": 4.969, "b": 11.418, "c": 9.554, "beta": 94.47}, "sites": [["Rb", "4e", 0.0707, 0.1333, 0.3922], ["Cu", "2a", 0, 0, 0], ["V", "4e", 0.445, 0.6105, 0.7532], ["P", "4e", 0.4878, 0.6407, 0.4222], ["O", "4e", 0.1283, 0.6203, 0.7801], ["O", "4e", 0.1871, 0.6149, 0.3968], ["O", "4e", 0.3379, 0.0333, 0.1159], ["O", "4e", 0.4069, 0.0185, 0.637], ["O", "4e", 0.4307, 0.1711, 0.9229], ["O", "4e", 0.429, 0.243, 0.169]], "relaxed_in": "r²SCAN+U (U = 3 eV on Cu and 1 eV on V)", "starting_structure": "a measured one from the Crystallography Open Database"}, "ground_state": {"method": "r²SCAN+U", "program": "dft", "energy_above_hull_meV_per_atom": 0, "magnetic_order": "ferromagnetic", "kind_of_order_is_decided_in_this_method": false}, "notes_on_the_results": {"notes": ["By Löwdin's projections, Cu's d orbitals hold 9.25 electrons, and dxy + dx²−y² − (dxz + dyz)/2 − dz² is −0.66, with z along the axis of Vzz. These counts move charge from anions to cations, so they compare only between sites with like neighbours, and to about 0.03 electron. A positive imbalance makes Vzz more positive, but uneven p orbitals, which aren't counted, often outweigh it.", "Where the asymmetry is near 1, Vzz's sign and axis say little.", "The remaining notes are on the crystal's structure and ground state.", "The magnetic order is undecided, since the lowest states are too close to rank with confidence.", "The electrons with a U may settle in several states, and this is the lowest that a search found in this cell."]}, "run_times": {"this_property": ["r²SCAN+U single point with electric field gradients (38 atoms, 96 k-points, spin-polarised): 84 s on 16 vCPUs (AMD EPYC).", "r²SCAN+U single point (38 atoms, 96 k-points, spin-polarised): 2.1 min on 16 vCPUs (AMD EPYC).", "Together these used 56 vCPU-minutes."]}}